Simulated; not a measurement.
{"formula": "RbMnCl2F", "space_group": "P4/mmm", "property": "magnetic ordering temperature, exchange couplings and magnons", "method": {"name": "r²SCAN+U (U = 1.7 eV on Mn) fit to collinear orders' energies, with a classical Monte Carlo", "program": "The DFT code and UppASD 6.0.2", "known_error": "On oxides and fluorides with a U it was mostly too low, and came within a quarter of the measured ordering temperature for 7 of 9 in our first test but only 1 of 11 in a second, where it gave 0.1 to 2 times the measured one, and it was far too high for a ferromagnetic iodide."}, "notes": ["The couplings are from the energies of collinear orders, with the relaxed crystal held. 16 runs were made, in cells of up to 20 atoms. The k-meshes have 18 to 54 points.", "The magnons are from linear spin-wave theory without anisotropy.", "The Curie–Weiss temperature is much rougher than an ordering temperature, and can have the wrong sign where couplings compete.", "A coupling's neighbours are the number of such pairs that an atom of its first site has, on average.", "With the same couplings, quantum spins S would have mean-field and Curie–Weiss temperatures (S + 1)/S times as large as these classical ones.", "With a U the couplings and magnons may still be too strong. Classical spins order too low, which can hide that in the temperature.", "The remaining notes are on the crystal's structure and ground state.", "In our tests on five chlorides and bromides, the gap in r²SCAN with a U was up to 1.5 eV too narrow. We have tested no fluoride, whose gap may be several eV too narrow.", "r²SCAN+U can choose the wrong magnetic order, or give one to a crystal that really has none."], "structure": {"cell": {"a": 5.211, "c": 4.121}, "sites": [["Rb", "1a", 0, 0, 0], ["Mn", "1d", 0.5, 0.5, 0.5], ["Cl", "2e", 0, 0.5, 0.5], ["F", "1c", 0.5, 0.5, 0]], "relaxed_in": "r²SCAN+U (U = 1.7 eV on Mn)", "starting_structure": "a calculated one from the Alexandria database"}, "values": {"neel_temperature_K": 77, "mean_field_temperature_K": 113, "curie_weiss_temperature_K": -130, "model_keeps_the_order": true, "magnon_bandwidth_meV": 12, "fastest_magnon_speed_km_per_s": 5.8, "slowest_magnon_speed_km_per_s": 3.2, "mean_spins_with_what_they_induce_μB": {"Mn": 5.0}, "chief_couplings": [{"pair": "Mn–Mn", "distance_Å": 4.12, "neighbours": 2, "spins": "opposed", "J_meV": -3.37}, {"pair": "Mn–Mn", "distance_Å": 5.21, "neighbours": 4, "spins": "opposed", "J_meV": -6.17}, {"pair": "Mn–Mn", "distance_Å": 6.64, "neighbours": 8, "spins": "parallel", "J_meV": -0.18}, {"pair": "Mn–Mn", "distance_Å": 7.37, "neighbours": 4, "spins": "parallel", "J_meV": -0.19}]}, "ground_state": {"method": "r²SCAN+U", "program": "dft", "energy_above_hull_meV_per_atom": 14, "magnetic_order": "antiferromagnetic"}, "notes_on_the_results": {"notes": ["They are fitted to E = −Σ J e·e over pairs of unit vectors, so a positive J favours parallel spins. There are 5 couplings, out to 8.2 Å, which take in those of longer bonds. Of the couplings, 1 is too small to tell from none, and taken as none. The fit misses the energies by 0.02 meV per spin, where those energies span 31 meV per spin.", "All of one atom's couplings add up to: Mn +29.2 meV. In such a sum each counts as positive where it favours this order. In the model, parallel spins lie 31 meV per spin above this order, with the structure held.", "In the model this order is stable against every small turn, so no spiral, canting or other order lies lower."]}, "run_times": {"this_property": ["r²SCAN+U single point, 16 runs (spin-polarised): from 10 s (10 atoms, 36 k-points) to 24 s (20 atoms, 24 k-points) on 4 vCPUs (Intel Xeon), summing to 4.1 min.", "UppASD, classical Heisenberg Monte Carlo temperature scan with the model's ground state and spin waves (2 spins and 18 couplings per cell, supercells of some thousands of spins): 24 s on 16 vCPUs (AMD EPYC).", "Together these used 23 vCPU-minutes."]}}